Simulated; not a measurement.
{"formula": "Ca3Ni6Ge2", "space_group": "Im-3m", "property": "electric field gradients and quadrupole couplings", "method": {"name": "r²SCAN", "program": "our DFT code", "known_error": "In our tests on 74 crystals, none a known magnet or with a U, 83 quadrupole couplings lay typically 10% from the measured ones, but small ones can be far off, and in four salts with nearly degenerate d orbitals Fe's Mössbauer splittings were mostly 1.6 to 3 times too large."}, "notes": ["The gradients are for atoms at rest. Vzz is the tensor's principal value of largest size. A coupling is the size of eQVzz/h, for the isotope's tabulated quadrupole moment Q (Stone, IAEA, INDC(NDS)-0833, 2021).", "The gradient at Ni is less sure than the known error says. In our repeats of gradients over 0.3 × 10²¹ V/m² that passed our other checks, our DFT code's and VASP's sizes differed by over a quarter at 17 of 48 sites of Ni and 12 of 44 of Ir, against 4% of all others.", "The gradients are those of the magnetic state, whose order, uneven filling of the orbitals or slight distortion can give a site a gradient or an asymmetry that the structure's symmetry forbids. Where it makes a site's atoms differ, the largest is given. An NQR line leaves out the hyperfine field of that order, which would split it."], "caution": "Some of these results are doubtful; see the notes after them.", "values": {"sites": {"Ca": {"Vzz_1e21_V_per_m2": 3.52, "asymmetry": 0.0, "Vzz_axis": "along ⟨100⟩", "isotope": "43Ca", "quadrupole_coupling_size_MHz": 3.47, "highest_NQR_line_MHz": 0.744}, "Ni": {"Vzz_1e21_V_per_m2": -3.14, "asymmetry": 0.13, "isotope": "61Ni", "quadrupole_coupling_size_MHz": 12.3, "highest_NQR_line_MHz": 6.16}, "Ge": {"Vzz_1e21_V_per_m2": 7.37, "asymmetry": 0.0, "isotope": "73Ge", "quadrupole_coupling_size_MHz": 34.9, "highest_NQR_line_MHz": 5.82}}}, "structure": {"cell": {"a": 8.86}, "sites": [["Ca", "12e", 0.2935, 0, 0], ["Ni", "24h", 0, 0.3274, 0.3274], ["Ge", "8c", 0.25, 0.25, 0.25]], "relaxed_in": "r²SCAN", "starting_structure": "a calculated one from the Alexandria database"}, "ground_state": {"method": "r²SCAN", "program": "our DFT code", "energy_above_hull_meV_per_atom": 45, "magnetic_order": "ferromagnetic", "kind_of_order_is_decided_in_this_method": false}, "notes_on_the_results": {"notes": ["Among the atoms of Ca, Vzz lies along 3 different directions.", "At Ni and Ge, a coarser mesh of k-points may change the gradient by up to a quarter, or by 0.04 × 10²¹ V/m² where it is small.", "The remaining notes are on the crystal's structure and ground state.", "The magnetic order is undecided, since a rougher run with opposed spins, which are slight within the atomic spheres, ended near or below parallel spins and wasn't followed up. DFT often gives a metal weak moments that the real one lacks, so this one's may not be real."]}, "run_times": {"this_property": ["Our DFT code, r²SCAN single point with electric field gradients, 2 runs (22 atoms, spin-polarised): 61 s (7×7×7 k-mesh) and 93 s (500 k-points) on 16 vCPUs (Intel Xeon)."]}}